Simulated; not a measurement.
{"formula": "Y2Fe2C3", "space_group": "C2/m", "property": "magnetic moments under pressure", "method": {"name": "r²SCAN, from cells of slightly less and more volume with the shape and atoms relaxed, at 0 K", "program": "dft", "known_error": "In our tests of r²SCAN on three strongly magnetic metals, the net moment's fall with pressure was within 12% of the measured one in two of them, but three times too small in YFe₂, and in 29 crystals whose d ln m/d ln V was 1 or more, another meta-GGA found no magnetic order in half, and typically differed by a factor of two in the rest."}, "notes": ["The remaining notes are on the crystal's structure and ground state.", "r²SCAN puts the magnetic metals Cr, Fe and Co too low in energy beside many of their compounds, so one that has been made can seem unstable, most of all where that element is among its competing phases."], "caution": "The crystal's structure or ground state is in some doubt; see the notes after the results.", "structure": {"cell": {"a": 10.06, "b": 3.4, "c": 6.106, "beta": 123.85}, "sites": [["Y", "4i", 0.4301, 0, 0.6682], ["Fe", "4i", 0.2017, 0, 0.0842], ["C", "2a", 0, 0, 0], ["C", "4i", 0.1947, 0, 0.7525]], "relaxed_in": "r²SCAN", "starting_structure": "a calculated one from the Open Quantum Materials Database"}, "values": {"log_moment_slope_with_log_volume": 12.9, "hydrostatic_bulk_modulus_GPa": 125}, "ground_state": {"method": "r²SCAN", "program": "dft", "energy_above_hull_meV_per_atom": 117, "magnetic_order": "antiferromagnetic"}, "notes_on_the_results": {"notes": ["With 2% less and more volume (steps of 0.02 in ln V), and the shape and atoms relaxed, in the same magnetic order, the pressure changes by +2.65 and −2.36 GPa, which is a bulk modulus of 125 GPa. Each 1% of volume changes a by 0.43%, b by 0.34% and c by 0.24%, and the angles too.", "The integral of the spin density's size, which is 0.37 μB per atom, changes by −28.58% when squeezed and by +22.86% when stretched, so d ln m/d ln V is 12.86.", "The remaining notes are on the crystal's structure and ground state.", "DFT often gives a metal weak moments that the real one lacks, so this one's may not be real."]}, "run_times": {"this_property": ["r²SCAN relaxation in a fixed cell, 8 runs (28 atoms, 256 k-points, spin-polarised): from 88 s (2 steps) to 4.5 min (5 steps) on 16 vCPUs (Intel Xeon), summing to 27 min."]}}